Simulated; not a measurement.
{"formula": "MnRu3Ir12", "space_group": "P4/mmm", "property": "magnetic ground state among collinear orders", "method": {"name": "r²SCAN", "program": "dft", "known_error": "On metals of V to Ni other than oxides and halides in our tests, it told rightly whether a magnet has a net moment or is an antiferromagnet in 82 of 96, made strong magnets' net moments 14% too large on average, and gave moments to 13 of 22 that have no magnetic order. Its competing phases and elements may have used any of our builds. Put on one zero, their energies agreed within 0.13 meV per atom in nine of ten, but about one magnetic run in fifty ended in another state."}, "notes": ["The moments are spins alone, and a site's is that within a sphere whose radius is about 0.4 of its atom's shortest bond.", "A label such as Ru1 counts that element's sites, in the structure's order.", "The values with spin–orbit coupling rest on a further run, with no atom moved and the spins started along c. All the others leave it out.", "The polarisation is averaged over about 0.1 eV.", "Moments that are too large can reverse the polarisation's sign, as they do in iron.", "In our tests r²SCAN made most magnetic metals' net moments too large, a few by over half. A weak moment can be several times too large, and even a large one may not be real."], "caution": "Some of these results are doubtful; see the notes after them.", "values": {"magnetic_order": "ferromagnetic", "kind_of_order_is_decided_in_this_method": false, "net_moment_μB_per_formula_unit": 2.79, "magnetisation_T": 0.14, "site_moments_μB": {"Mn": 3.53, "Ru1": -0.14, "Ru2": -0.08, "Ir1": -0.08, "Ir3": -0.06, "Ir4": -0.07}, "spin_polarisation_at_fermi_level_percent": 4, "with_spin_orbit": {"sizes_of_spin_moments_μB": {"Mn": 3.52}, "net_spin_moment_μB_per_formula_unit": 2.8}, "without_it_on_the_same_k_points": {"sizes_of_spin_moments_μB": {"Mn": 3.53}, "net_spin_moment_μB_per_formula_unit": 2.77}, "list_of_orders": [{"order": "parallel spins", "energy_meV_per_magnetic_atom": 0}, {"order": "spins opposed in none of the Mn–Mn pairs at 3.82 Å and all at 15.34 Å", "energy_meV_per_magnetic_atom": 4.0}, {"order": "spins opposed in 1/4 of the Mn–Mn pairs at 3.82 Å and none at 15.34 Å", "energy_meV_per_magnetic_atom": 38}, {"order": "spins opposed in all of the Mn–Mn pairs at 3.82 Å and all at 15.34 Å", "energy_meV_per_magnetic_atom": 42}]}, "structure": {"cell": {"a": 3.824, "c": 15.337}, "sites": [["Mn", "1a", 0, 0, 0], ["Ru", "1b", 0, 0, 0.5], ["Ru", "2g", 0, 0, 0.2487], ["Ir", "1c", 0.5, 0.5, 0], ["Ir", "1d", 0.5, 0.5, 0.5], ["Ir", "2h", 0.5, 0.5, 0.2505], ["Ir", "4i", 0, 0.5, 0.1265], ["Ir", "4i", 0, 0.5, 0.3751]], "relaxed_in": "r²SCAN", "starting_structure": "a calculated one from the Alexandria database"}, "ground_state": {"method": "r²SCAN", "program": "dft", "energy_above_hull_meV_per_atom": 4}, "notes_on_the_results": {"notes": ["By their coarse meshes of k-points, the list's energies can be several meV off.", "The magnetic order is undecided, since the lowest states are too close to rank with confidence. One of them has opposed spins and no net moment, and the values are for another.", "This is the lowest state found from seven collinear starts. The list's distances and energies, per Mn, are from rougher runs with fewer k-points, on the structure relaxed from parallel spins. With the full k-points, and relaxed only where that promised a gain, the best other state lies 2.8 meV per Mn higher. The list leaves out further states, from +43 up."]}}